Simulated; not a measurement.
{"formula": "Sc2Mo4Al3C3", "space_group": "C2/c", "property": "electric field gradients and quadrupole couplings", "method": {"name": "r²SCAN", "program": "dft", "known_error": "In our tests on 74 crystals, 83 quadrupole couplings of various elements lay typically 10% from the measured ones, and within 25% four times in five, though small ones can be far off."}, "notes": ["The gradients are for atoms at rest. Vzz is the tensor's principal value of largest size. A coupling is the size of eQVzz/h, for the isotope's tabulated quadrupole moment Q (Stone, IAEA, INDC(NDS)-0833, 2021). A site's number counts its element's sites in the structure's order."], "caution": "Some of these results are doubtful; see the notes after them.", "structure": {"cell": {"a": 9.322, "b": 5.398, "c": 13.916, "beta": 103.6}, "sites": [["Sc", "8f", 0.0414, 0.0809, 0.8893], ["Mo", "8f", 0.1103, 0.4054, 0.0789], ["Mo", "8f", 0.2281, 0.422, 0.4213], ["Al", "4e", 0, 0.4262, 0.25], ["Al", "8f", 0.2436, 0.1557, 0.2515], ["C", "4c", 0.25, 0.25, 0], ["C", "8f", 0.0842, 0.2524, 0.4999]], "relaxed_in": "r²SCAN", "starting_structure": "a calculated one from the Open Quantum Materials Database"}, "values": {"sites": {"Sc": {"Vzz_1e21_V_per_m2": 1.41, "asymmetry": 0.87, "isotope": "45Sc", "quadrupole_coupling_size_MHz": 7.51, "highest_NQR_line_MHz": 1.48}, "Mo1": {"Vzz_1e21_V_per_m2": 2.27, "asymmetry": 0.84, "isotope": "95Mo", "quadrupole_coupling_size_MHz": 1.21, "highest_NQR_line_MHz": 0.328}, "Mo2": {"Vzz_1e21_V_per_m2": 2.49, "asymmetry": 0.83, "isotope": "95Mo", "quadrupole_coupling_size_MHz": 1.32, "highest_NQR_line_MHz": 0.361}, "Al1": {"Vzz_1e21_V_per_m2": -3.18, "asymmetry": 0.51, "Vzz_axis": "at 88° to its shortest bond (to Al)", "isotope": "27Al", "quadrupole_coupling_size_MHz": 11.3, "highest_NQR_line_MHz": 3.23}, "Al2": {"Vzz_1e21_V_per_m2": -3.36, "asymmetry": 0.54, "Vzz_axis": "at 88° to its shortest bond (to Al)", "isotope": "27Al", "quadrupole_coupling_size_MHz": 11.9, "highest_NQR_line_MHz": 3.4}, "C1": {"Vzz_1e21_V_per_m2": 1.31, "asymmetry": 0.4}, "C2": {"Vzz_1e21_V_per_m2": -0.97, "asymmetry": 0.56}}}, "ground_state": {"method": "r²SCAN", "program": "dft", "energy_above_hull_meV_per_atom": 0, "magnetic_order": "none"}, "notes_on_the_results": {"notes": ["By Löwdin's projections, Al1's p orbital along the axis of Vzz holds 0.98 electrons, and the two across it 0.73 each on average; Al2's p orbital along the axis of Vzz holds 0.99 electrons, and the two across it 0.74 each on average. These counts move charge from anions to cations, so they compare only between sites with like neighbours, and to about 0.03 electron. In our tests such counts followed large changes of a gradient, but not always those of about 10%.", "At Sc, Mo1, Mo2, C1 and C2, a coarser mesh of k-points may change the gradient by up to a quarter, or by 0.04 × 10²¹ V/m² where it is small.", "Where the asymmetry is near 1, Vzz's sign and axis say little."]}, "run_times": {"this_property": ["r²SCAN single point with electric field gradients, 2 runs (24 atoms): 20 s (300 k-points) and 26 s (576 k-points) on 16 vCPUs (AMD EPYC).", "r²SCAN single point (24 atoms, 300 k-points): 39 s on 16 vCPUs (AMD EPYC).", "Together these used 23 vCPU-minutes."]}}